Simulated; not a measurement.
{"formula": "RbNiH3", "space_group": "P6_3/mmc", "property": "electric field gradients and quadrupole couplings", "method": {"name": "r²SCAN", "program": "our DFT code", "known_error": "In our tests on 74 crystals, none a known magnet or with a U, 83 quadrupole couplings lay typically 10% from the measured ones, but small ones can be far off, and in four salts with nearly degenerate d orbitals Fe's Mössbauer splittings were mostly 1.6 to 3 times too large."}, "notes": ["The gradients are for atoms at rest. Vzz is the tensor's principal value of largest size. A coupling is the size of eQVzz/h, for the isotope's tabulated quadrupole moment Q (Stone, IAEA, INDC(NDS)-0833, 2021).", "The gradient at Ni is less sure than the known error says. In our repeats of gradients over 0.3 × 10²¹ V/m² that passed our other checks, our DFT code's and VASP's sizes differed by over a quarter at 17 of 48 sites of Ni and 12 of 44 of Ir, against 4% of all others.", "The gradients are those of the magnetic state, whose order, uneven filling of the orbitals or slight distortion can give a site a gradient or an asymmetry that the structure's symmetry forbids. Where it makes a site's atoms differ, the largest is given. An NQR line leaves out the hyperfine field of that order, which would split it.", "Our tests had no ²H.", "The remaining notes are on the crystal's structure and ground state.", "r²SCAN can choose the wrong magnetic order, or give one to a crystal that really has none."], "caution": "The crystal's structure or ground state is in some doubt; see the notes after the results.", "structure": {"cell": {"a": 5.863, "c": 4.65}, "sites": [["Rb", "2c", "1/3", "2/3", 0.25], ["Ni", "2a", 0, 0, 0], ["H", "6h", 0.8803, 0.7606, 0.25]], "relaxed_in": "r²SCAN", "starting_structure": "a calculated one, made by putting other elements into a structure from the Materials Project or the Crystallography Open Database and relaxing it with the learned potential PET-OMat"}, "values": {"sites": {"Rb": {"Vzz_1e21_V_per_m2": 4.69, "asymmetry": 0.03, "Vzz_axis": "along c", "isotope": "87Rb", "quadrupole_coupling_size_MHz": 15.1, "highest_NQR_line_MHz": 7.57}, "Ni": {"Vzz_1e21_V_per_m2": -2.63, "asymmetry": 0.0, "isotope": "61Ni", "quadrupole_coupling_size_MHz": 10.3, "highest_NQR_line_MHz": 5.16}, "H": {"Vzz_1e21_V_per_m2": -0.49, "asymmetry": 0.39, "isotope": "2H", "quadrupole_coupling_size_MHz": 0.034, "highest_NQR_line_MHz": 0.029}}}, "ground_state": {"method": "r²SCAN", "program": "our DFT code", "energy_above_hull_meV_per_atom": 0, "magnetic_order": "antiferromagnetic"}, "notes_on_the_results": {"notes": ["The remaining notes are on the crystal's structure and ground state.", "Without a U, the gap in r²SCAN of a compound with moments on an open d shell can be several times too narrow."]}, "run_times": {"this_property": ["Our DFT code, r²SCAN single point with electric field gradients (20 atoms, 144 k-points, spin-polarised): 18 s on 16 vCPUs (Intel Xeon)."]}}